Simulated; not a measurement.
{"formula": "TlMnAs3S6", "space_group": "P31c", "property": "magnetic ground state among collinear orders", "method": {"name": "r²SCAN", "program": "dft", "known_error": "On insulators without a U in our tests, it told rightly whether a magnet has a net moment or is an antiferromagnet in 124 of 135, missed measured ordered moments by 0.4 μB on average, and gave an order to 9 of 22 that really have none. Its competing phases and elements may have used one too. Put on one zero, their energies agreed within 0.13 meV per atom in nine of ten, but about one magnetic run in fifty ended in another state."}, "notes": ["The moments are spins alone, and a site's is that within a sphere whose radius is about 0.4 of its atom's shortest bond.", "The values with spin–orbit coupling rest on a further run, with no atom moved and the spins started along c. All the others leave it out."], "caution": "Some of these results are doubtful; see the notes after them.", "values": {"magnetic_order": "antiferromagnetic", "kind_of_order_is_decided_in_this_method": true, "net_moment_μB_per_formula_unit": 0.0, "site_moments_μB": {"Mn": [4.34, -4.34]}, "with_spin_orbit": {"sizes_of_spin_moments_μB": {"Mn": 4.34}}, "without_it_on_the_same_k_points": {"sizes_of_spin_moments_μB": {"Mn": 4.34}}, "list_of_orders": [{"order": "the ground state's order (spins opposed in all of the Mn–Mn pairs at 3.25 Å and 2/3 at 9.85 Å)", "energy_meV_per_magnetic_atom": -47}, {"order": "spins opposed in all of the Mn–Mn pairs at 3.25 Å and none at 9.85 Å", "energy_meV_per_magnetic_atom": -46}, {"order": "spins opposed in half of the Mn–Mn pairs at 3.25 Å and none at 9.85 Å", "energy_meV_per_magnetic_atom": -24}, {"order": "spins opposed in half of the Mn–Mn pairs at 3.25 Å and 2/3 at 9.85 Å", "energy_meV_per_magnetic_atom": -24}, {"order": "parallel spins", "energy_meV_per_magnetic_atom": 0}]}, "structure": {"cell": {"a": 9.848, "c": 6.467}, "sites": [["Tl", "2b", "1/3", "2/3", 0], ["Mn", "2a", 0, 0, 0.2302], ["As", "6c", 0.0784, 0.3686, 0.4336], ["S", "6c", 0.0344, 0.4966, 0.7033], ["S", "6c", 0.1163, 0.2402, 0.9823]], "relaxed_in": "r²SCAN", "starting_structure": "a measured one from the Crystallography Open Database"}, "ground_state": {"method": "r²SCAN", "program": "dft", "energy_above_hull_meV_per_atom": 4}, "notes_on_the_results": {"notes": ["By their coarse meshes of k-points, the list's energies can be several meV off.", "Spins are opposed in all of the Mn–Mn pairs at 3.23 Å. The spins form alternating (102) layers, 3.0 Å apart.", "This is the lowest state found from six collinear starts. The list's distances and energies, per Mn, are from rougher runs with fewer k-points, on the structure relaxed from parallel spins. With the two compared states relaxed and with the full k-points, this state lies 48 meV per Mn below parallel spins. The list leaves out further states, from −0.7 up.", "Without a U, the gap in r²SCAN of a compound with moments on an open d shell can be several times too narrow."]}}